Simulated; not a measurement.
{"formula": "Yb2Si2O7", "space_group": "C2/m", "property": "magnetic ordering temperature, exchange couplings and magnons", "method": {"name": "r²SCAN fit to collinear orders' energies, with a classical Monte Carlo", "program": "The DFT code and UppASD 6.0.2", "known_error": "Our tests had too few crystals with such spins to give its error."}, "notes": ["These values belong to the calculated collinear order, which may well not be the real one, and another order would have others.", "The couplings are from the energies of collinear orders, with the relaxed crystal held. 20 runs were made, in cells of up to 22 atoms. The k-meshes have 32 to 75 points.", "The Curie–Weiss temperature is much rougher than an ordering temperature, and can have the wrong sign where couplings compete.", "With the same couplings, quantum spins S would have mean-field and Curie–Weiss temperatures (S + 1)/S times as large as these classical ones.", "The remaining notes are on the crystal's structure and ground state.", "r²SCAN binds trivalent Yb too weakly, by about 0.6 eV for each Yb atom beyond its usual error, and divalent YbCl₂ by 0.4, in our tests against measurement. It also puts Yb's filled 4f levels too high, which narrows the gap of a compound of divalent Yb or closes it.", "Beside the open 4f shell of trivalent Ce, Eu or Yb, the gap in r²SCAN usually opens at the 4f levels, and was 4 to 8 times too narrow in our tests on five oxides.", "With spin–orbit coupling a gap in r²SCAN is usually too narrow, so it needn't be nearer the real one than the gap without.", "r²SCAN can choose the wrong magnetic order, or give one to a crystal that really has none."], "caution": "Some of these results are doubtful; see the notes after them.", "values": {"neel_temperature_K": null}, "structure": {"cell": {"a": 6.79, "b": 8.922, "c": 4.702, "beta": 102.25}, "sites": [["Yb", "4g", 0, 0.3084, 0], ["Si", "4i", 0.2182, 0, 0.4094], ["O", "2c", 0, 0, 0.5], ["O", "4i", 0.3836, 0, 0.7147], ["O", "8j", 0.2347, 0.1504, 0.2183]], "relaxed_in": "r²SCAN", "starting_structure": "a measured one from the Crystallography Open Database"}, "measured": ["Measurements find no magnetic order, at 0.05 K, by neutron diffraction, on a single crystal (with a gapped singlet ground state; Hester et al., arXiv:1810.13096, 2018)."], "ground_state": {"method": "r²SCAN", "program": "dft", "energy_above_hull_meV_per_atom": 0, "magnetic_order": "antiferromagnetic", "kind_of_order_is_decided_in_this_method": false}, "notes_on_the_results": {"notes": ["The fit is too poor for any of the figures below to be given as a value. Such a misfit comes from couplings of more than two spins, from orbitals that are filled differently in different orders, or from longer couplings than could be fitted.", "They are fitted to E = −Σ J e·e over pairs of unit vectors, so a positive J favours parallel spins. There are 7 couplings, out to 5.8 Å, which take in those of longer bonds. Of the couplings, 3 are too small to tell from none, and taken as none. The fit misses the energies by 2.4 meV per spin, where those energies span 32 meV per spin. The spins are Yb 1.0 μB, by the orders' net moments. Spin–orbit coupling is left out, and the functional describes the f moments of Yb badly, so what follows may be far from the truth.", "The chief couplings in meV, each with the first atom's number of such neighbours and how their spins lie: Yb–Yb −6.98 (1 at 3.42 Å, opposed), −6.32 (2 at 3.55 Å, parallel), −6.47 (1 at 5.50 Å, opposed), −3.67 (4 at 5.61 Å, opposed).", "All of one atom's couplings add up to: Yb +15.5 meV. In such a sum each counts as positive where it favours this order. In the model, parallel spins lie 28 meV per spin above this order, with the structure held.", "In the model this order is stable against every small turn, so no spiral, canting or other order lies lower.", "In a classical Monte Carlo (UppASD) it orders at 19 K, against 60 K in mean field. In one direction its order has next to no stiffness, since its layers or chains are hardly coupled or since couplings cancel, and a lone layer or chain of such spins never quite orders. So the Monte Carlo's figure is only an estimate: the temperature at which the order spreads across the finite sample that was simulated, or across one of its layers. Whether and where the real crystal orders would depend on its anisotropy and on quantum fluctuations, which are left out. Couplings that oppose this order cancel 45% of those that favour it. The Monte Carlo's figure is sensitive to errors in that share. The Curie–Weiss temperature is −158 K.", "Magnons, by UppASD's linear spin-wave theory without anisotropy: their band is 56 meV wide, and a softer mode lies below the long waves, so no speed is given for them.", "The remaining notes are on the crystal's structure and ground state.", "The magnetic order is undecided, since the states that were compared may fill their orbitals differently."]}, "run_times": {"this_property": ["r²SCAN single point, 10 runs (spin-polarised): from 37 s (11 atoms, 75 k-points) to 7.5 min (22 atoms, 36 k-points) on 4 vCPUs (AMD EPYC), summing to 23 min.", "r²SCAN single point, 10 runs (22 atoms, spin-polarised): from 16 s (45 k-points) to 3.7 min (36 k-points) on 16 vCPUs (AMD EPYC), summing to 12 min.", "UppASD, classical Heisenberg Monte Carlo temperature scan with the model's ground state and spin waves (4 spins and 16 couplings per cell, supercells of some thousands of spins): 41 s on 16 vCPUs (AMD EPYC).", "Together these used 5.0 vCPU-hours."]}}